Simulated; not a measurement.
{"reaction": "Pd(tfac)2 → Pd(tfac) + tfac", "what": "Loss of tfac from bis(trifluoroacetylacetonato)palladium as a radical, in the gas", "ligands": {"tfac": "trifluoroacetylacetonato"}, "about": "Each species is calculated as one uncharged molecule in vacuum, in its lowest form found, whatever its form in a real solid, liquid or vapour. Molecules are chosen to fill series, and some have never been made.", "series": ["Loss of tfac from M(tfac)2 as a radical, in the gas", "Loss of X from PdX2 as a radical, in the gas"], "method": {"program": "The DFT code, in Gaussian basis sets, with all electrons and scalar relativity (X2C).", "structures": "Shapes, conformers and spins were searched with the learned potential OrbMol-v2. The lowest few of each spin were then relaxed in PBE0-D3(BJ), which also gave the harmonic vibrations. That used x2c-TZVPPall on C and H, and the energies' basis on other atoms.", "energies": "Single points on those structures, each with a search for lower electronic states, in x2c-TZVPPall (quadruple zeta from K on) with added diffuse functions, and with no counterpoise correction. Open shells are unrestricted, and so is a singlet where that lowers it. Each species has the spin that is lowest in ωB97M-V, which is the main method. ωB97M(2) is a double hybrid. Its second-order term can fail badly for a partly filled d shell, above all in the first row.", "CCSD(T)": "On restricted Hartree–Fock orbitals, in x2c-TZVPPall, plus MP2's change on going to x2c-QZVPPall with added diffuse functions. Hf to Hg instead have cc-pwCVTZ-PP and cc-pwCVQZ-PP, with core potentials. The valence is correlated, with any shells just under it, and the rest is frozen. It isn't extrapolated to a complete basis.", "thermal_terms": "An ideal gas at 1 bar, of rigid rotors with PBE0-D3(BJ)'s unscaled harmonic vibrations. The entropy of modes under about 100 cm⁻¹ is damped by Grimme's formula. Only one conformer counts, so entropies and free energies of floppy molecules are rough. All the methods share these terms, and the spin–orbit shift.", "charges_and_bond_orders": "Intrinsic charges and spin populations come from the DFT code's own form of intrinsic atomic orbitals, and bond orders are Wiberg–Mayer indices in similar orbitals.", "spin_orbit_coupling": "Its shift is that of self-consistent two-component PBE0, in a triple-zeta basis with spin–orbit core potentials on heavy atoms. A light degenerate radical has its first-order lowering instead, and a free F, Cl or Br atom has its hydride's shift plus that lowering (an atom's from the DFT code's built-in PBE atom)."}, "check_against_measurements": "This reaction counts as unchecked, as the check had too few cases like it. On 30 measured transition metals' bond enthalpies (nearly all to F, Cl or methyl, and none of them to Zr or Hf), ωB97M-V is off by a mean of 18 kJ/mol (4.8%), and passes the marks that were set beforehand.", "check_of_the_search": "Of 139 random reactions that were searched again, with 2.5 times the effort and other random starts, 0 of 263 species and 2 of 32 saddles came out over 4 kJ/mol lower. The largest fall in a barrier was 41 kJ/mol (13%). The reaction enthalpies moved by a mean of 0.1 kJ/mol (0.04%). That leaves out 1 whose repeat hadn't ended.", "doubts": ["Some of these results are doubtful; see the notes after them."], "products_less_reactants": {"enthalpy_at_298_K_kJ_per_mol": {"ωB97M-V": 322.4, "PBE0-D3(BJ)": 335.3, "r²SCAN-D4": 370.6, "ωB97M(2)": 358.0, "CCSD(T)": 353.6}, "agreement": "The 5 values agree on its sign. They span 48 kJ/mol, or 15% of ωB97M-V's.", "its_parts_kJ_per_mol": {"ωB97M-V electronic energy": 335.7, "spin–orbit shift": -0.2, "PBE0-D3(BJ) zero-point energy": -15.5, "heating to 298 K": 2.3}, "PBE0-D3(BJ)_entropy_at_298_K_J_per_mol_K": 242, "ωB97M-V_Gibbs_energy_at_1_bar_kJ_per_mol": {"298 K": 250, "500 K": 199, "700 K": 148}, "D3(BJ)_dispersion's_part_of_PBE0's_value_kJ_per_mol": 13.3}, "the_broken_bond_in_PBE0-D3(BJ)": {"ligand": "tfac", "binds": "by 2 of its 2 possible donor atoms", "distances_Å": {"Pd–O": [1.976, 1.977]}, "sum_of_those_bonds'_orders": 0.8, "ligand's_intrinsic_charge_e": -0.45, "ligand's_Bader_charge_e": -0.51, "electronic_energy_to_part_the_unrelaxed_fragments_kJ_per_mol": 413, "their_relaxation_afterwards_kJ_per_mol": {"the rest": -11, "the ligand": -53}}, "ceilings_on_the_rate": {"method": "A rough ceiling, as no path was searched: the equilibrium constant, times the rate at which the two products would rejoin if every collision of hard spheres 5 Å across did so, and at most kT/h. A barrier to rejoining, a change of spin or the need to line up makes the real rate lower, perhaps by powers of ten. It's the forward rate alone, in the high-pressure limit, so a small molecule at a reactor's pressure can be far slower, and a surface far faster. The rates aren't checked against measurements, and an error of 10 kJ/mol changes one 8-fold at 300 °C. The methods share their entropies, whose error can be tenfold too, and isn't in the spread.", "200 °C": {"log10_of_the_rate_per_s": {"ωB97M-V": -13.1, "PBE0-D3(BJ)": -14.6, "r²SCAN-D4": -18.5, "ωB97M(2)": -17.1, "CCSD(T)": -16.6}, "spread_across_methods_in_powers_of_ten": 5.3, "in_ωB97M-V": {"set_by": "the products' parting", "ΔH_kJ_per_mol": 322, "log10_of_the_prefactor_of_exp(−ΔH/RT)_per_s": 22.4}}, "300 °C": {"log10_of_the_rate_per_s": {"ωB97M-V": -6.9, "PBE0-D3(BJ)": -8.1, "r²SCAN-D4": -11.3, "ωB97M(2)": -10.1, "CCSD(T)": -9.7}, "spread_across_methods_in_powers_of_ten": 4.4, "in_ωB97M-V": {"set_by": "the products' parting", "ΔH_kJ_per_mol": 321, "log10_of_the_prefactor_of_exp(−ΔH/RT)_per_s": 22.3}}, "400 °C": {"log10_of_the_rate_per_s": {"ωB97M-V": -2.5, "PBE0-D3(BJ)": -3.5, "r²SCAN-D4": -6.3, "ωB97M(2)": -5.3, "CCSD(T)": -4.9}, "spread_across_methods_in_powers_of_ten": 3.7, "in_ωB97M-V": {"set_by": "the products' parting", "ΔH_kJ_per_mol": 320, "log10_of_the_prefactor_of_exp(−ΔH/RT)_per_s": 22.3}}}, "species": [{"species": "Pd(tfac)2", "name": "bis(trifluoroacetylacetonato)palladium", "formula": "C10H8F6O4Pd", "spin": "singlet", "spins_tried": ["singlet", "triplet"], "starts_relaxed": {"by the learned potential": 38, "by DFT, until clearly higher": 6}, "in_PBE0-D3(BJ)": {"bonds_to_the_centre": [{"ligand": "tfac", "count": 2, "binds": "by 2 of its 2 possible donor atoms", "distances_Å": {"Pd–O": [1.976, 1.977]}, "sum_of_those_bonds'_orders": 0.8, "ligand's_intrinsic_charge_e": -0.45}], "angles_degrees": {"O–Pd–O": [86, 94, 180]}, "centre's_charge_e": {"intrinsic": 0.9, "Bader": 1.02}, "dipole_moment_D": 0.15, "highest_filled_level_eV": -7.05, "orbital_gap_eV": 4.87, "zero_point_energy_kJ_per_mol": 477.4, "entropy_at_298_K_J_per_mol_K": 628, "strongest_harmonic_infrared_bands_[cm⁻¹,km/mol]": [[1200, 500], [1222, 380], [1338, 658], [1579, 352], [1664, 984]], "atoms_Å": "Pd 0.000 0.000 0.000; F -3.351 -3.864 -1.148; C -2.200 -3.286 -1.498; F -2.312 -2.896 -2.768; F -1.245 -4.214 -1.434; C -1.841 -2.091 -0.605; O -0.754 -1.558 -0.955; C -2.696 -1.750 0.424; C -2.479 -0.677 1.307; C -3.502 -0.385 2.360; O -1.490 0.103 1.293; H -3.587 -2.341 0.558; H -3.003 -0.109 3.288; H -4.170 -1.227 2.526; H -4.096 0.475 2.039; F 3.375 3.833 1.177; C 2.218 3.263 1.521; F 2.324 2.861 2.787; F 1.271 4.199 1.463; C 1.850 2.079 0.616; O 0.754 1.557 0.956; C 2.708 1.734 -0.408; C 2.481 0.674 -1.305; C 3.469 0.428 -2.402; O 1.490 -0.104 -1.293; H 3.607 2.315 -0.533; H 3.574 -0.644 -2.567; H 3.081 0.868 -3.324; H 4.437 0.874 -2.186"}}, {"species": "Pd(tfac)", "name": "(trifluoroacetylacetonato)palladium", "formula": "C5H4F3O2Pd", "spin": "doublet", "⟨S²⟩_in_ωB97M-V": 0.753, "spins_tried": ["doublet", "quartet"], "starts_relaxed": {"by the learned potential": 30, "by DFT, until clearly higher": 4}, "in_PBE0-D3(BJ)": {"bonds_to_the_centre": [{"ligand": "tfac", "count": 1, "binds": "by 2 of its 2 possible donor atoms", "distances_Å": {"Pd–O": [2.057, 2.061]}, "sum_of_those_bonds'_orders": 0.77, "ligand's_intrinsic_charge_e": -0.59}], "angles_degrees": {"O–Pd–O": [96]}, "centre's_charge_e": {"intrinsic": 0.59, "Bader": 0.61}, "centre's_intrinsic_spin_population": 0.77, "dipole_moment_D": 3.28, "highest_filled_level_eV": -6.66, "orbital_gap_eV": 4.13, "zero_point_energy_kJ_per_mol": 235.2, "entropy_at_298_K_J_per_mol_K": 454, "strongest_harmonic_infrared_bands_[cm⁻¹,km/mol]": [[1190, 257], [1216, 200], [1320, 382], [1518, 226], [1664, 357]], "atoms_Å": "Pd 0.000 0.000 0.000; F 0.375 -3.596 -3.852; C 0.181 -2.296 -3.616; F 1.135 -1.623 -4.263; F -0.993 -1.961 -4.157; C 0.198 -1.935 -2.120; O 0.016 -0.704 -1.937; C 0.401 -2.963 -1.211; C 0.448 -2.870 0.197; C 0.647 -4.137 0.978; O 0.322 -1.827 0.889; H 0.536 -3.949 -1.628; H 1.357 -3.959 1.785; H -0.304 -4.419 1.435; H 0.991 -4.960 0.354"}}, {"species": "tfac", "name": "the neutral radical of the trifluoroacetylacetonato ligand", "formula": "C5H4F3O2", "smiles": "CC(=O)C=C([O])C(F)(F)F", "spin": "doublet", "⟨S²⟩_in_ωB97M-V": 0.773}], "notes_on_the_results": {"doubts": ["ωB97M-V's reaction energy is 31 kJ/mol below CCSD(T)'s 367 (both electronic), so the main value is unsure."]}, "run_times": ["search over shapes, conformers and spins, with the learned potential OrbMol-v2, 3 runs (14 to 29 atoms): 53 to 289 s each on 4 vCPUs (AMD EPYC).", "PBE0-D3(BJ) relaxations and vibrations, in the DFT code (29 atoms): 2,189 s on 16 vCPUs (AMD EPYC).", "single points in four functionals, with PBE0's charges and bond orders, in the DFT code (29 atoms): 874 s on 16 vCPUs (Intel Xeon).", "PBE0-D3(BJ) relaxations and vibrations, in the DFT code, 2 runs (14 to 15 atoms): 89 to 1,238 s each on 8 vCPUs (AMD EPYC).", "single points in four functionals, with PBE0's charges and bond orders, in the DFT code, 2 runs (14 to 15 atoms): 87 to 371 s each on 8 vCPUs (AMD EPYC).", "PBE0 single points without and with spin–orbit coupling, in the DFT code (29 atoms): 63 s on 16 vCPUs (AMD EPYC).", "CCSD(T) in a triple-zeta basis, and MP2 in a quadruple-zeta one, in the DFT code, 2 runs (15 to 29 atoms): 84 to 203 s each on one H200.", "PBE0 single points without and with spin–orbit coupling, in the DFT code (15 atoms): 188 s on 8 vCPUs (AMD EPYC).", "PBE0 single points without and with spin–orbit coupling, in the DFT code (14 atoms): 181 s on 4 vCPUs (AMD EPYC).", "CCSD(T) in a triple-zeta basis, and MP2 in a quadruple-zeta one, in the DFT code, in which at least one calculation stopped for want of memory (14 atoms): 217 s on 16 vCPUs (AMD EPYC).", "CCSD(T) in a triple-zeta basis, and MP2 in a quadruple-zeta one, in the DFT code (14 atoms): 1,114 s on 32 vCPUs (AMD EPYC).", "PBE0-D3(BJ) single points of the two unrelaxed fragments, in the DFT code (15 atoms): 34 s on 16 vCPUs (AMD EPYC)."]}